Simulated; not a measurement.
{"formula": "CaIr4B4", "space_group": "P4_2/nmc", "property": "plasma frequency and Fermi velocity", "method": {"name": "r²SCAN", "program": "The DFT code and BoltzTraP2 26.3.1", "known_error": "In our tests on 28 metals, its plasma frequencies missed the measured ones by 13% in the median and were mostly too high, most of all in the magnets Fe and FeSn, at 1.7 and 2.6 times the measured."}, "notes": ["BoltzTraP2 interpolated the bands from 245 irreducible k-points. The sums over the Fermi surface are at 300 K, without spin–orbit coupling. The plasma frequency is Drude's, unscreened. All electrons are taken to have one mean free path λ, which isn't calculated. Correlations that make electrons heavier are left out."], "structure": {"origin_choice": 2, "cell": {"a": 5.388, "c": 7.365}, "sites": [["Ca", "2a", 0.75, 0.25, 0.75], ["Ir", "8g", 0.25, 0.5028, 0.6062], ["B", "8g", 0.25, 0.0739, 0.9038]], "relaxed_in": "r²SCAN", "starting_structure": "a calculated one from the Alexandria database"}, "values": {"plasma_frequency_eV": 3.88, "rms_fermi_velocity_1e5_m_per_s": 4.44, "resistivity_times_mean_free_path_1e-16_ohm_m2": 15.6, "lowest_plasma_frequency_eV": 3.07, "highest_plasma_frequency_eV": 4.22, "resistivity_times_mean_free_path_along_best_axis_1e-16_ohm_m2": 13.7, "resistivity_times_mean_free_path_along_worst_axis_1e-16_ohm_m2": 21.7}, "ground_state": {"method": "r²SCAN", "program": "dft", "energy_above_hull_meV_per_atom": 96, "magnetic_order": "none"}, "notes_on_the_results": {"notes": ["The plasma frequency is 4.22 eV in the ab plane and 3.07 along c, with a root mean square of 3.88. On their own k-mesh, these sums have 0.35 states per eV and atom at the Fermi level.", "The resistivity times λ is 13.7 × 10⁻¹⁶ Ω m² in the ab plane and 21.7 along c, with a harmonic mean of 15.6.", "The remaining notes are on the crystal's structure and ground state.", "The crystal lies 96 meV per atom above another structure of this formula, one from Alexandria in space group P4_2/n."]}, "run_times": {"this_property": ["r²SCAN single point with band energies, 5 runs (18 atoms, 200 k-points): from 13 s to 56 s (both of those: bands at 320 k-points) on 16 vCPUs, summing to 2.0 min.", "BoltzTraP2, band interpolation and Boltzmann transport, 3 runs (18 atoms, 5 bands): from 3 s (245 irreducible k-points) to 4 s (105 irreducible k-points) on 4 vCPUs (AMD EPYC), summing to 11 s.", "Together these used 32 vCPU-minutes."]}}